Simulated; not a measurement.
{"formula": "TbCd3", "space_group": "P6_3/mmc", "property": "phonon-limited electrical resistivity", "method": {"name": "Harmonic phonons and their coupling to the electrons by linear response in r²SCAN, without spin–orbit coupling, and then the Boltzmann equation, whose result our own script scales to the converged plasma energy", "program": "our DFT code", "known_error": "In our tests it gave 0.35 to 1.6 times the measured resistivities of 37 compounds, and typically 0.85 times, but no crystal in those tests has 4f moments."}, "notes": ["The mesh of phonons stands for a supercell 13 Å wide. The electrons' smearing of 0.4 eV, with which the phonons were calculated, can hide a weak charge-density wave. For the sums over the Fermi surface, the phonons and their coupling were interpolated onto a much denser mesh.", "The resistivity that is given without an axis is the inverse of the conductivity's mean over directions, the mean free path is a mean too, and the plasma energy a root mean square.", "The 4f moments of Tb, which would scatter the carriers too, are left out.", "In our tests on 20 superconductors, λ in r²SCAN was typically 1.5 times the value inferred from experiment.", "The remaining notes are on the crystal's structure and ground state.", "Tb is calculated as trivalent, with its 4f electrons held in the core, so their moment and levels are left out. Its PAW file is pslibrary's, regenerated with an added f projector that was set by agreement with VASP."], "caution": "Some of these results are doubtful; see the notes after them.", "values": {"resistivity_300K_microohm_cm": 28, "resistivity_by_axis_300K_microohm_cm": {"a": 30, "c": 25}, "resistivity_rise_300K_percent_per_K": 0.34, "resistivity_77K_microohm_cm": 6.2, "resistivity_of_8nm_wire_along_best_of_three_axes_300K_microohm_cm": 42, "current_weighted_mean_free_path_300K_nm": 6.3, "drude_lifetime_300K_fs": 9.2, "electronic_thermal_conductivity_by_wiedemann_franz_300K_W_per_m_K": 26, "plasma_energy_eV": 4.3, "plasma_energy_by_axis_eV": {"a": 4.2, "c": 4.6}, "root_mean_square_fermi_speed_1e6_m_per_s": 0.59, "states_of_both_spins_at_fermi_level_per_eV_per_atom": 0.47, "electron_phonon_coupling_lambda": 0.42, "transport_electron_phonon_coupling": 0.44, "phonon_energy_below_which_half_of_the_transport_coupling_lies_meV": 9.2, "phonon_energy_below_which_half_of_the_resistivity_at_77K_lies_meV": 8.5}, "structure": {"cell": {"a": 6.595, "c": 4.922}, "sites": [["Tb", "2c", "1/3", "2/3", 0.25], ["Cd", "6h", 0.8388, 0.6776, 0.25]], "relaxed_in": "r²SCAN", "starting_structure": "a measured one from the Crystallography Open Database"}, "ground_state": {"method": "r²SCAN", "program": "our DFT code", "energy_above_hull_meV_per_atom": 0, "magnetic_order_without_4f_moments": "none"}, "notes_on_the_results": {"notes": ["In μΩ cm, the resistivity is 1207 times the transport coupling, λ_tr, over the square of the plasma energy in eV, times 0.99 for how fully 300 K excites the phonons, and times 1.00 for the rest: the current favours the states that scatter least, and the bands change within kT of the Fermi level. The rise with temperature and the value at 77 K are by Ziman's formula, which at 77 K lay 10 to 80% above the full Boltzmann equation in our tests.", "The wire is a square one along c, the best of three directions at right angles, whose walls scatter every electron diffusely. Wires in other directions may differ: in our two tests on cubic metals, they gave up to 7% more in NiAl, and about twice as much in ReO₃.", "The mean free path isn't scaled to the converged plasma energy, and its convergence with the mesh for the Fermi surface wasn't checked. With an eighth of the points on the mesh for the Fermi surface, the resistivity comes out within 1%, and the wire's differs by under 1%. The full mesh's density of states is within 3% of the converged one. The phonons' own mesh wasn't refined. At q = (0, 0, 0.5) and q = (0.5, 0, 0.5) in the reciprocal axes of the cell that is given, where a distortion would double the primitive cell, the phonons are merely interpolated, so an instability there could be missed."]}, "run_times": {"this_property": ["Our DFT code, r²SCAN single point, 2 runs (8 atoms): 6 s (80 k-points) and 13 s (640 k-points) on 4 vCPUs.", "Our DFT code, r²SCAN relaxation (8 atoms, 288 k-points, 4 steps): 29 s on 4 vCPUs (Intel Xeon Platinum 8124M).", "Our DFT code, r²SCAN DFPT electron–phonon coupling with its ground state, Boltzmann resistivity and Eliashberg equations (8 atoms, 324 k-points, 12-point q-mesh, 2,592-point fine k- and q-mesh): 7.0 min on 60 vCPUs (AMD EPYC).", "Together these used 7.0 vCPU-hours."]}}